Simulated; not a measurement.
{"formula": "Nb9O21(PO4)", "space_group": "I-4", "property": "surface energy and band edges", "of": {"face": "(1 2 0)", "termination": "O, with O at 0.35 Å, O at 0.46 Å, O at 0.69 Å and O at 0.92 Å beneath it as cut"}, "method": {"name": "r²SCAN on a slab, with HSE06 for the band edges that are marked so", "program": "dft", "known_error": "In our tests on ten faces, ionisation energies were on average 0.4 eV off in HSE06 and 0.8 in r²SCAN, and up to 1.1 and 1.7 too low (MgO), and seven faces' affinities 0.3 and 0.4 eV off on average, and up to 0.9 and 1.2; the surface energy is untested."}, "notes": ["The band edges given are the crystal's own.", "The surface stress is rough: in our test on one face of a metal, it went from 0.8 to 1.9 N/m with the mesh and the thickness.", "The cut isn't flat, but goes round some atoms.", "The cut breaks 9.0 Nb–O (1.97 to 2.30 Å) bonds per nm², for the two new faces together.", "The slab is bare and stoichiometric. A learned potential (PET-OMat) chose its cut and starting positions, from which r²SCAN relaxed it, with its middle held. A reconstruction may have been missed.", "The remaining notes are on the crystal's structure and ground state.", "The gap in r²SCAN is typically 20 to 30% too narrow, by our tests."], "caution": "Some of these results are doubtful; see the notes after them.", "structure": {"cell": {"a": 15.671, "c": 3.823}, "sites": [["Nb", "2a", 0, 0, 0], ["Nb", "8g", 0.1093, 0.2181, -0.0068], ["Nb", "8g", 0.1131, 0.6709, -0.0036], ["P", "2c", 0, 0.5, 0.25], ["O", "2b", 0, 0, 0.5], ["O", "8g", 0.0106, 0.7198, -0.0097], ["O", "8g", 0.0508, 0.4352, 0.469], ["O", "8g", 0.053, 0.116, -0.0023], ["O", "8g", 0.1128, 0.252, 0.4912], ["O", "8g", 0.1554, 0.3553, -0.0095], ["O", "8g", 0.1753, 0.7799, 0.0175]], "relaxed_in": "r²SCAN", "starting_structure": "a measured one from the Crystallography Open Database", "slab": {"atoms": 175, "thickness_A": 17.5, "surface_cell": {"a": 3.82, "b": 35.04, "gamma": 90.0}}}, "values": {"surface_energy_J_per_m2": 1.2, "ionisation_energy_eV": 8.24, "electron_affinity_eV": 5.54, "ionisation_energy_hse06_eV": 9.05, "electron_affinity_hse06_eV": 5.36, "work_function_eV": 6.46, "gap_at_face_eV": 0.0, "tensile_surface_stress_averaged_over_directions_N_per_m": 0.8, "outer_atoms_move_out_from_slab_middle_A": {"O": 0.16}}, "ground_state": {"method": "r²SCAN", "program": "dft", "energy_above_hull_meV_per_atom": 0, "magnetic_order": "none"}, "notes_on_the_results": {"notes": ["The face has states of its own at the Fermi level. Moments or a larger reconstruction could open a gap and lower the energy.", "HSE06 was run on a mesh that is coarse for a slab with no gap, so its band edges are less sure.", "The surface stress isn't converged with thickness: a thinner slab gives 1.3 N/m.", "Another cut of this face gives 1.05 J/m²."]}, "run_times": {"this_property": ["The learned potential PET-OMat, first guess at the structure, which DFT may not use (35 atoms): 13 s on 4 vCPUs (AMD EPYC).", "The learned potential PET-OMat, screening and relaxations of candidate slabs, 7 runs: from 11 s (at most 128 atoms) to 11 min (at most 128 atoms, 7 faces) on 16 vCPUs, summing to 42 min.", "r²SCAN single point, 24 runs: from 16 s (70 atoms, 4 k-points, cell with vacuum) to 13 min (175 atoms, 25 k-points, cell with vacuum) on 16 vCPUs (AMD EPYC), summing to 81 min.", "r²SCAN single point, 5 runs (35 atoms): from 50 s (32 k-points) to 79 s (48 k-points) on 4 vCPUs (AMD EPYC), summing to 5.3 min.", "r²SCAN single point, 2 runs (210 atoms, 25 k-points, cell with vacuum): 9.8 to 10 min each on 32 vCPUs (AMD EPYC).", "r²SCAN relaxation in a fixed cell, 7 runs (cell with vacuum): from 57 s (70 atoms, 10 k-points, 8 steps) to 15 min (175 atoms, 20 k-points, 11 steps) on 16 vCPUs (AMD EPYC), summing to 32 min.", "r²SCAN single point with band energies, 2 runs (cell with vacuum): 2.7 min (105 atoms, 12 k-points, bands at 21 k-points) and 5.0 min (175 atoms, 6 k-points, bands at 15 k-points) on 16 vCPUs (AMD EPYC).", "r²SCAN single point with band energies (35 atoms, 24 k-points, bands at 1 k-point): 30 s on 4 vCPUs (AMD EPYC).", "HSE06 single point with band energies (35 atoms, 24 k-points, bands at 4 k-points): 96 s on 16 vCPUs (AMD EPYC).", "HSE06 single point, 3 runs (cell with vacuum): from 2.0 min (70 atoms, 4 k-points) to 12 min (105 atoms, 6 k-points) on 16 vCPUs (AMD EPYC), summing to 20 min.", "Together these used 60 vCPU-hours.", "These runs were for 10 cuts of its faces together."]}}